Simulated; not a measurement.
{"formula": "Sr2PdO4", "space_group": "Pbam", "property": "Bader charges", "method": {"name": "r²SCAN, with Bader's analysis of the density", "program": "our DFT code", "known_error": "In our tests on over 100 crystals, our DFT code's and VASP's mean charges of an element differed by 0.01 e in the median, and by about 0.3 e at most, in perchlorates, where our DFT code's match a calculation with all the electrons."}, "notes": ["Sites are numbered by element in the order of the structure's list, and are given only where an element's atoms differ by 0.05 e or more.", "A Bader charge is not an oxidation state: in a salt it's usually smaller, and in an alloy it also counts how the atoms share the space.", "Our own script averages the atoms' charges, and gives any maximum of the density on a bond between two like atoms of a non-metal or metalloid to those atoms."], "caution": "The crystal's structure or ground state is in some doubt; see the notes after the results.", "structure": {"cell": {"a": 6.094, "b": 9.835, "c": 3.312}, "sites": [["Sr", "4g", 0.0792, 0.3188, 0], ["Pd", "2b", 0, 0, 0.5], ["O", "4g", 0.1968, 0.0504, 0], ["O", "4h", 0.1292, 0.8112, 0.5]], "relaxed_in": "r²SCAN", "starting_structure": "a calculated one from the Open Quantum Materials Database"}, "values": {"mean_charges_e": {"Sr": 1.57, "Pd": 1.4, "O": -1.14}, "charges_of_unlike_sites_e": {"O1": -1.03, "O2": -1.24}, "mean_basin_volumes_Å3": {"Sr": 16.4, "Pd": 12.3, "O": 13.5}}, "ground_state": {"method": "r²SCAN", "program": "our DFT code", "energy_above_hull_meV_per_atom": 80, "magnetic_order": "none"}, "notes_on_the_results": {"notes": ["The remaining notes are on the crystal's structure and ground state.", "In our tests on compounds of Rh, Ir, Pd, Pt or Au with oxygen or a halogen, so narrow a gap in r²SCAN was typically 45 to 65% narrower than HSE06's, which may itself be too wide."]}, "run_times": {"this_property": ["Our DFT code, r²SCAN single point with Bader charges (14 atoms, 192 k-points): 19 s on 4 vCPUs (AMD EPYC)."]}}